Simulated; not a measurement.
{"series": "A free film of a compound in the phase rutile (P4₂/mnm) with (110) faces, 4 layers of cations thick, in a 2×1 cell, at its crystal's own lattice, with 2 × (H2O taken up) on each face of the cell", "what_changes": "the compound", "about": "These values are gathered from the members' own records, and the series may have further members that aren't given here. A pair of members is compared in the methods that have both. The methods disagree on it if two put it in opposite orders, each by more than any stated margin, and it's otherwise too close to tell if one is within that margin. Signs are counted likewise. A percentage is null where the mean size is within the margin. Agreement between methods doesn't show that they're right.", "quantities": [{"quantity": "the mean surface energy of its two faces, against free H2O at 0 K, in J/m²", "methods_and_checks": ["Single points, in VASP unless another code is named, on r²SCAN+rVV10 structures that the learned potential PET-MAD searched, at 0 K with static nuclei. One-shot HSE06 is HSE06's energy and levels on r²SCAN+rVV10's orbitals, without self-consistency. r²SCAN+rVV10's adsorption energies of water, with no vibrations, against 10 heats measured on oxides' powders: 39% off on average (our mark is 25%), and 10 are too large in size; the changes between them are 59% off (mark 50%), and 26 of 33 go the right way. This missed our marks. r²SCAN+rVV10's adsorption energies of water and ammonia, with no vibrations, against 6 from thermal desorption off single faces of TiO2 and MgO: 24% off on average (our mark is 25%), and 5 are too large in size; the changes between them are 40% off (mark 50%), and 6 of 6 go the right way. This met our marks. r²SCAN+rVV10's surface energies with water, against 7 measured on powders: 62% off on average (our mark is 25%), and 0 are too large in size; the changes between them are 92% off (mark 50%), and 13 of 17 go the right way. This missed our marks. A search with twice the effort, from another seed, found a lower form, by over 0.02 J/m², in 3 of 34 films with an ending or moved ions that keep their phase. The largest gain was 0.09 J/m², or 8% of their mean surface energy. The records give the forms so found, but a film with no such start may have missed as much."], "members": [{"member": "TiO2", "r²SCAN+rVV10": -0.123, "r²SCAN": -0.219, "PBEsol": -0.294, "LDA": -0.389, "one-shot HSE06": -0.182}, {"member": "GeO2", "r²SCAN+rVV10": -0.046, "r²SCAN": -0.143, "PBEsol": -0.266, "LDA": -0.423, "one-shot HSE06": -0.084}], "agreement": {"margin": 0.02, "all methods": {"on_each_member's_sign": {"agree": 2, "disagree": 0}, "on_each_pair's_order": {"agree": 0, "disagree": 1}}, "r²SCAN against r²SCAN+rVV10": {"on_each_member's_sign": {"agree": 2, "disagree": 0}, "on_each_pair's_order": {"agree": 1, "disagree": 0}, "mean_difference": -0.0965, "mean_absolute_difference_as_percent_of_the_mean_size": 114.2, "mean_absolute_difference_in_changes_between_members_as_percent_of_their_mean_size": 1.3}, "PBEsol against r²SCAN+rVV10": {"on_each_member's_sign": {"agree": 2, "disagree": 0}, "on_each_pair's_order": {"agree": 1, "disagree": 0}, "mean_difference": -0.196, "mean_absolute_difference_as_percent_of_the_mean_size": 231.4, "mean_absolute_difference_in_changes_between_members_as_percent_of_their_mean_size": 63.6}, "LDA against r²SCAN+rVV10": {"on_each_member's_sign": {"agree": 2, "disagree": 0}, "on_each_pair's_order": {"agree": 0, "disagree": 1}, "mean_difference": -0.322, "mean_absolute_difference_as_percent_of_the_mean_size": 380.5, "mean_absolute_difference_in_changes_between_members_as_percent_of_their_mean_size": 144.2}, "one-shot HSE06 against r²SCAN+rVV10": {"on_each_member's_sign": {"agree": 2, "disagree": 0}, "on_each_pair's_order": {"agree": 1, "disagree": 0}, "mean_difference": -0.0485, "mean_absolute_difference_as_percent_of_the_mean_size": 57.4, "mean_absolute_difference_in_changes_between_members_as_percent_of_their_mean_size": 27.3}}}, {"quantity": "the film's energy over the compound's usual crystal, against free H2O at 0 K, in meV per cation", "methods_and_checks": ["Single points, in VASP unless another code is named, on r²SCAN+rVV10 structures that the learned potential PET-MAD searched, at 0 K with static nuclei. One-shot HSE06 is HSE06's energy and levels on r²SCAN+rVV10's orbitals, without self-consistency. r²SCAN+rVV10's adsorption energies of water, with no vibrations, against 10 heats measured on oxides' powders: 39% off on average (our mark is 25%), and 10 are too large in size; the changes between them are 59% off (mark 50%), and 26 of 33 go the right way. This missed our marks. r²SCAN+rVV10's adsorption energies of water and ammonia, with no vibrations, against 6 from thermal desorption off single faces of TiO2 and MgO: 24% off on average (our mark is 25%), and 5 are too large in size; the changes between them are 40% off (mark 50%), and 6 of 6 go the right way. This met our marks. r²SCAN+rVV10's surface energies with water, against 7 measured on powders: 62% off on average (our mark is 25%), and 0 are too large in size; the changes between them are 92% off (mark 50%), and 13 of 17 go the right way. This missed our marks. A search with twice the effort, from another seed, found a lower form, by over 0.02 J/m², in 3 of 34 films with an ending or moved ions that keep their phase. The largest gain was 0.09 J/m², or 8% of their mean surface energy. The records give the forms so found, but a film with no such start may have missed as much."], "members": [{"member": "TiO2", "r²SCAN+rVV10": -36.8, "r²SCAN": -65.4, "PBEsol": -87.8, "LDA": -116.2, "one-shot HSE06": -54.3}, {"member": "GeO2", "r²SCAN+rVV10": -12.8, "r²SCAN": -39.8, "PBEsol": -74.2, "LDA": -118.0, "one-shot HSE06": -23.4}], "agreement": {"margin": 3.0, "all methods": {"on_each_member's_sign": {"agree": 2, "disagree": 0}, "on_each_pair's_order": {"agree": 0, "disagree": 0, "too_close_to_tell": 1}}, "r²SCAN against r²SCAN+rVV10": {"on_each_member's_sign": {"agree": 2, "disagree": 0}, "on_each_pair's_order": {"agree": 1, "disagree": 0}, "mean_difference": -27.8, "mean_absolute_difference_as_percent_of_the_mean_size": 112.1, "mean_absolute_difference_in_changes_between_members_as_percent_of_their_mean_size": 6.7}, "PBEsol against r²SCAN+rVV10": {"on_each_member's_sign": {"agree": 2, "disagree": 0}, "on_each_pair's_order": {"agree": 1, "disagree": 0}, "mean_difference": -56.2, "mean_absolute_difference_as_percent_of_the_mean_size": 226.6, "mean_absolute_difference_in_changes_between_members_as_percent_of_their_mean_size": 43.3}, "LDA against r²SCAN+rVV10": {"on_each_member's_sign": {"agree": 2, "disagree": 0}, "on_each_pair's_order": {"agree": 0, "disagree": 0, "too_close_to_tell": 1}, "mean_difference": -92.3, "mean_absolute_difference_as_percent_of_the_mean_size": 372.2, "mean_absolute_difference_in_changes_between_members_as_percent_of_their_mean_size": 107.5}, "one-shot HSE06 against r²SCAN+rVV10": {"on_each_member's_sign": {"agree": 2, "disagree": 0}, "on_each_pair's_order": {"agree": 1, "disagree": 0}, "mean_difference": -14.0, "mean_absolute_difference_as_percent_of_the_mean_size": 56.7, "mean_absolute_difference_in_changes_between_members_as_percent_of_their_mean_size": 28.8}}}, {"quantity": "the film's gap, in eV", "methods_and_checks": ["Single points, in VASP unless another code is named, on r²SCAN+rVV10 structures that the learned potential PET-MAD searched, at 0 K with static nuclei. One-shot HSE06 is HSE06's energy and levels on r²SCAN+rVV10's orbitals, without self-consistency. The crystals' ionisation energies in HSE06, one-shot or self-consistent, against 9 from photoemission on oxides and GaN: 7% off on average (our mark is 10%), and 3 are too large in size; the changes between them are 71% off (mark 50%), and 24 of 27 go the right way. This missed our marks. A search with twice the effort, from another seed, found a lower form, by over 0.02 J/m², in 3 of 34 films with an ending or moved ions that keep their phase. The largest gain was 0.09 J/m², or 8% of their mean surface energy. The records give the forms so found, but a film with no such start may have missed as much. With hydrogen on the faces, the levels depend on which of several nearly tied arrangements is lowest. In 33 of our first 94 watered films with several forms, those within 0.1 eV of each other differed by over 0.5 eV in the vacuum's step, and by up to 1.9 eV, or 30% of an ionisation energy. One-shot gaps are wider than self-consistent ones by 10% in TiO2, 32% in CeO2, and within 5% of them in our other compounds that had both."], "members": [{"member": "TiO2", "r²SCAN+rVV10": 2.47, "one-shot HSE06": 4.07}, {"member": "GeO2", "r²SCAN+rVV10": 2.94, "one-shot HSE06": 4.16}], "agreement": {"margin": 0.05, "one-shot HSE06 against r²SCAN+rVV10": {"on_each_member's_sign": {"agree": 2, "disagree": 0}, "on_each_pair's_order": {"agree": 1, "disagree": 0}, "mean_difference": 1.41, "mean_absolute_difference_as_percent_of_the_mean_size": 52.1, "mean_absolute_difference_in_changes_between_members_as_percent_of_their_mean_size": 80.9}}}, {"quantity": "the crystal's ionisation energy through the film's faces, as their mean, in eV", "methods_and_checks": ["Single points, in VASP unless another code is named, on r²SCAN+rVV10 structures that the learned potential PET-MAD searched, at 0 K with static nuclei. One-shot HSE06 is HSE06's energy and levels on r²SCAN+rVV10's orbitals, without self-consistency. The crystals' ionisation energies in HSE06, one-shot or self-consistent, against 9 from photoemission on oxides and GaN: 7% off on average (our mark is 10%), and 3 are too large in size; the changes between them are 71% off (mark 50%), and 24 of 27 go the right way. This missed our marks. A search with twice the effort, from another seed, found a lower form, by over 0.02 J/m², in 3 of 34 films with an ending or moved ions that keep their phase. The largest gain was 0.09 J/m², or 8% of their mean surface energy. The records give the forms so found, but a film with no such start may have missed as much. With hydrogen on the faces, the levels depend on which of several nearly tied arrangements is lowest. In 33 of our first 94 watered films with several forms, those within 0.1 eV of each other differed by over 0.5 eV in the vacuum's step, and by up to 1.9 eV, or 30% of an ionisation energy. One-shot gaps are wider than self-consistent ones by 10% in TiO2, 32% in CeO2, and within 5% of them in our other compounds that had both."], "members": [{"member": "TiO2", "r²SCAN+rVV10": 6.18, "one-shot HSE06": 6.86}, {"member": "GeO2", "r²SCAN+rVV10": 6.99, "one-shot HSE06": 7.89}], "agreement": {"margin": 0.05, "one-shot HSE06 against r²SCAN+rVV10": {"on_each_member's_sign": {"agree": 2, "disagree": 0}, "on_each_pair's_order": {"agree": 1, "disagree": 0}, "mean_difference": 0.79, "mean_absolute_difference_as_percent_of_the_mean_size": 12.0, "mean_absolute_difference_in_changes_between_members_as_percent_of_their_mean_size": 27.2}}}, {"quantity": "the energy of the change from the bare film, against free H2O at 0 K, in eV for each (H2O taken up)", "methods_and_checks": ["Single points, in VASP unless another code is named, on r²SCAN+rVV10 structures that the learned potential PET-MAD searched, at 0 K with static nuclei. One-shot HSE06 is HSE06's energy and levels on r²SCAN+rVV10's orbitals, without self-consistency. r²SCAN+rVV10's adsorption energies of water, with no vibrations, against 10 heats measured on oxides' powders: 39% off on average (our mark is 25%), and 10 are too large in size; the changes between them are 59% off (mark 50%), and 26 of 33 go the right way. This missed our marks. r²SCAN+rVV10's adsorption energies of water and ammonia, with no vibrations, against 6 from thermal desorption off single faces of TiO2 and MgO: 24% off on average (our mark is 25%), and 5 are too large in size; the changes between them are 40% off (mark 50%), and 6 of 6 go the right way. This met our marks. r²SCAN+rVV10's surface energies with water, against 7 measured on powders: 62% off on average (our mark is 25%), and 0 are too large in size; the changes between them are 92% off (mark 50%), and 13 of 17 go the right way. This missed our marks. A search with twice the effort, from another seed, found a lower form, by over 0.02 J/m², in 3 of 34 films with an ending or moved ions that keep their phase. The largest gain was 0.09 J/m², or 8% of their mean surface energy. The records give the forms so found, but a film with no such start may have missed as much."], "members": [{"member": "TiO2", "r²SCAN+rVV10": -1.143, "r²SCAN": -0.975, "PBEsol": -0.976, "LDA": -1.385, "one-shot HSE06": -0.77}, {"member": "GeO2", "r²SCAN+rVV10": -1.641, "r²SCAN": -1.452, "PBEsol": -1.413, "LDA": -1.898, "one-shot HSE06": -1.241}], "agreement": {"margin": 0.03, "all methods": {"on_each_member's_sign": {"agree": 2, "disagree": 0}, "on_each_pair's_order": {"agree": 1, "disagree": 0}}, "r²SCAN against r²SCAN+rVV10": {"on_each_member's_sign": {"agree": 2, "disagree": 0}, "on_each_pair's_order": {"agree": 1, "disagree": 0}, "mean_difference": 0.179, "mean_absolute_difference_as_percent_of_the_mean_size": 12.8, "mean_absolute_difference_in_changes_between_members_as_percent_of_their_mean_size": 4.2}, "PBEsol against r²SCAN+rVV10": {"on_each_member's_sign": {"agree": 2, "disagree": 0}, "on_each_pair's_order": {"agree": 1, "disagree": 0}, "mean_difference": 0.198, "mean_absolute_difference_as_percent_of_the_mean_size": 14.2, "mean_absolute_difference_in_changes_between_members_as_percent_of_their_mean_size": 12.2}, "LDA against r²SCAN+rVV10": {"on_each_member's_sign": {"agree": 2, "disagree": 0}, "on_each_pair's_order": {"agree": 1, "disagree": 0}, "mean_difference": -0.249, "mean_absolute_difference_as_percent_of_the_mean_size": 17.9, "mean_absolute_difference_in_changes_between_members_as_percent_of_their_mean_size": 3.0}, "one-shot HSE06 against r²SCAN+rVV10": {"on_each_member's_sign": {"agree": 2, "disagree": 0}, "on_each_pair's_order": {"agree": 1, "disagree": 0}, "mean_difference": 0.386, "mean_absolute_difference_as_percent_of_the_mean_size": 27.8, "mean_absolute_difference_in_changes_between_members_as_percent_of_their_mean_size": 5.4}}}, {"quantity": "the mean surface stress, in N/m", "methods_and_checks": ["Single points, in VASP unless another code is named, on r²SCAN+rVV10 structures that the learned potential PET-MAD searched, at 0 K with static nuclei. One-shot HSE06 is HSE06's energy and levels on r²SCAN+rVV10's orbitals, without self-consistency. It hasn't been checked against measurements. A search with twice the effort, from another seed, found a lower form, by over 0.02 J/m², in 3 of 34 films with an ending or moved ions that keep their phase. The largest gain was 0.09 J/m², or 8% of their mean surface energy. The records give the forms so found, but a film with no such start may have missed as much."], "members": [{"member": "TiO2", "r²SCAN+rVV10": 1.4}, {"member": "GeO2", "r²SCAN+rVV10": 0.77}]}]}